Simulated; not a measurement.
{"formula": "MgMnP2O7", "space_group": "P-1", "property": "magnetic ground state among collinear orders", "method": {"name": "r²SCAN+U (U = 1.7 eV on Mn)", "program": "dft", "known_error": "On oxides and halides with a U in our tests, it told rightly whether a magnet has a net moment or is an antiferromagnet in 158 of 184, missed measured ordered moments by 0.3 μB on average, and gave an order to 10 of 11 that really have none. Its competing phases and elements may have used any of our builds. Put on one zero, their energies agreed within 0.13 meV per atom in nine of ten, but about one magnetic run in fifty ended in another state."}, "notes": ["The moments are spins alone, and a site's is that within a sphere whose radius is about 0.4 of its atom's shortest bond.", "In our tests on oxides of divalent Mn or Ni, the gap in r²SCAN with a U was mostly too narrow, by up to 1.8 eV."], "caution": "Some of these results are doubtful; see the notes after them.", "structure": {"cell": {"a": 6.266, "b": 6.639, "c": 6.914, "alpha": 78.69, "beta": 63.72, "gamma": 80.48}, "sites": [["Mg", "2i", 0.2, 0.16, 0.3731], ["Mn", "2i", 0.3919, 0.3124, 0.723], ["P", "2i", 0.1413, 0.6336, 0.1965], ["P", "2i", 0.2617, 0.8255, 0.7443], ["O", "2i", 0.0866, 0.7574, 0.9916], ["O", "2i", 0.0961, 0.927, 0.6386], ["O", "2i", 0.1097, 0.3405, 0.6188], ["O", "2i", 0.2221, 0.4129, 0.1513], ["O", "2i", 0.3162, 0.7509, 0.2134], ["O", "2i", 0.4054, 0.6353, 0.6445], ["O", "2i", 0.4355, 0.9689, 0.7343]], "relaxed_in": "r²SCAN+U (U = 1.7 eV on Mn)", "starting_structure": "a calculated one from the Materials Project"}, "values": {"magnetic_order": "antiferromagnetic", "kind_of_order_is_decided_in_this_method": true, "net_moment_μB_per_formula_unit": 0.0, "site_moments_μB": {"Mn": [4.13, -4.13]}, "list_of_orders": [{"order": "the ground state's order (spins opposed in all of the Mn–Mn pairs at 3.46 Å, none at 5.29 Å and none at 5.50 Å)", "energy_meV_per_magnetic_atom": -1.9}, {"order": "spins opposed in all of the Mn–Mn pairs at 3.46 Å, half at 5.29 Å and all at 5.50 Å", "energy_meV_per_magnetic_atom": -1.8}, {"order": "spins opposed in none of the Mn–Mn pairs at 3.46 Å, all at 5.29 Å and all at 5.50 Å", "energy_meV_per_magnetic_atom": -1.5}, {"order": "spins opposed in all of the Mn–Mn pairs at 3.46 Å, all at 5.29 Å and none at 5.50 Å", "energy_meV_per_magnetic_atom": -1.5}, {"order": "parallel spins", "energy_meV_per_magnetic_atom": 0}]}, "ground_state": {"method": "r²SCAN+U", "program": "dft", "energy_above_hull_meV_per_atom": 40}, "notes_on_the_results": {"notes": ["By their coarse meshes of k-points, the list's energies can be several meV off.", "The crystal lies 40 meV per atom above another structure of this formula, one from the Materials Project in space group C2.", "Spins are opposed in all of the Mn–Mn pairs at 3.46 Å. The spins form alternating (1 −1 2) layers, 2.8 Å apart.", "This is the lowest state found from 16 collinear starts. The list's distances and energies, per Mn, are from rougher runs with fewer k-points, on the structure relaxed from parallel spins. With the full k-points, and relaxed only where that promised a gain, this state lies 1.9 meV per Mn below parallel spins. Relaxing this order promised next to no gain, so its structure is the one to which the parallel start relaxed. The list leaves out further states, from −1.4 up."]}}